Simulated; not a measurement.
{"formula": "Li4CoPdO6", "space_group": "C2", "property": "effective masses", "method": {"name": "r²SCAN+U without spin–orbit coupling or phonons, as the bare bands' conductivity masses, averaged over each edge's carriers at 300 K", "program": "The DFT code and BoltzTraP2 26.3.1"}, "notes": ["A carrier's mass is the harmonic mean over directions.", "The distance to the next band is the least at one k-point, among the states within 0.1 eV of the edge.", "The masses are averaged over magnetic domains.", "The moments are held in their order, which a real crystal may have lost at 300 K. Another order, even of nearly the same energy, can halve or double a heavy mass.", "These masses can depend strongly on the U, and with the same U two codes differed by a quarter in one of our tests. Real carriers in such a crystal may hop as small polarons, which are left out.", "The remaining notes are on the crystal's structure and ground state.", "In our tests on oxides, the gap in r²SCAN with a U missed measured ones by 0.5 eV on average, and was about as often too wide as too narrow.", "r²SCAN+U can choose the wrong magnetic order, or give one to a crystal that really has none."], "caution": "Some of these results are doubtful; see the notes after them.", "values": {"electron_mass_mₑ": 18, "electron_masses_by_direction_mₑ": {"at 4° from [101]": 16, "along b": 16, "at 4° from [10−1]": 23}, "electron_density_of_states_mass_mₑ": 12, "effective_density_of_conduction_states_at_300_K_per_cm3": 1.1e+21, "distance_to_the_next_conduction_band_of_its_spin_eV": 0.12, "hole_mass_mₑ": 3.2, "hole_masses_by_direction_mₑ": {"along b": 2.7, "along a": 3.3, "normal to the ab plane": 3.8}, "hole_density_of_states_mass_mₑ": 3.1, "effective_density_of_valence_states_at_300_K_per_cm3": 1.3e+20, "distance_to_the_next_valence_band_of_its_spin_eV": 0.1}, "structure": {"cell": {"a": 4.976, "b": 8.659, "c": 5.019, "beta": 109.54}, "sites": [["Li", "2a", 0, 0, 0], ["Li", "2a", 0, 0.3276, 0], ["Li", "2a", 0, 0.6722, 0], ["Li", "2b", 0, 0.1653, 0.5], ["Co", "2b", 0, 0.8328, 0.5], ["Pd", "2b", 0, 0.4998, 0.5], ["O", "4c", 0.223, 0.6742, 0.7312], ["O", "4c", 0.2371, 0.8372, 0.2746], ["O", "4c", 0.2399, 0.9851, 0.7291]], "relaxed_in": "r²SCAN+U (U = 2.3 eV on Co)", "starting_structure": "a calculated one from the Open Quantum Materials Database"}, "ground_state": {"method": "r²SCAN+U", "program": "dft", "energy_above_hull_meV_per_atom": 9, "magnetic_order": "antiferromagnetic"}, "notes_on_the_results": {"notes": ["The gap of these bands, 1.45 eV, is well under HSE06's, 2.72, but HSE06 can overstate the gaps of such compounds, so either may be the nearer.", "The magnetic cell is twice as large as the crystal's primitive cell. That folds the bands, so the next band can be the same one, brought from another wavevector."], "on_the_method": {"known_error": "We have no test on magnets or on bands as narrow as its electrons' and holes', whose masses depend strongly on the functional and the U, and whose real carriers often hop as small polarons."}}, "run_times": {"this_property": ["r²SCAN+U single point with band energies, 6 runs (24 atoms, 256 k-points, spin-polarised): from 60 s (bands at 1 k-point) to 2.9 min (bands at 320 k-points) on 16 vCPUs (Intel Xeon), summing to 12 min.", "BoltzTraP2, band interpolation and Boltzmann transport (24 atoms, 14 bands, 429 irreducible k-points): 22 s on 4 vCPUs (AMD EPYC).", "Together these used 3.1 vCPU-hours."]}}